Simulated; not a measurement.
{"formula": "BaAg6Se4", "space_group": "I4/mmm", "property": "relaxed structure and formation energy", "method": {"name": "r²SCAN", "program": "dft", "known_error": "On compounds other than oxides and halides in our tests, it missed measured formation enthalpies by 0.06 eV per atom and volumes by 1.6% on average. Its competing phases and elements may have used one too. Put on one zero, their energies agreed within 0.13 meV per atom in nine of ten, but about one magnetic run in fifty ended in another state."}, "notes": ["A learned potential took the relaxation's first steps, and DFT finished it. No distortion of lower symmetry was looked for, except any that an order of spins or orbitals brings, so the crystal may be unstable against one.", "The hull is built from a list of measured and predicted phases of these elements, in the same method. Most of those were relaxed by a learned potential and then loosely by DFT, which in a few left the potential's cell as it was.", "In our tests the cohesive energies of 22 transition metals missed by 0.4 eV per atom on average, and a compound carries its elements' errors in proportion.", "A label such as Ag1 counts that element's sites, in the structure's order.", "The formation energy is relative to fcc Ag, bcc Ba and trigonal Se.", "Our list of phases has no other structure of this formula, so none was compared.", "r²SCAN puts Cu's and Ag's filled d levels too high, so such a compound's gap is typically 0.6 to 1.1 eV too narrow, and can close."], "caution": "Some of these results are doubtful; see the notes after them.", "structure": {"cell": {"a": 4.25, "c": 28.336}, "sites": [["Ag", "4d", 0, 0.5, 0.25], ["Ag", "8g", 0, 0.5, 0.124], ["Ba", "2a", 0, 0, 0], ["Se", "4e", 0, 0, 0.1874], ["Se", "4e", 0, 0, 0.4385]], "relaxed_in": "r²SCAN", "before_relaxation": {"source": "a calculated one from the Alexandria database", "space_group": "I4/mmm", "cell": {"a": 4.314, "c": 28.213}, "sites": [["Ag", "4d", 0, 0.5, 0.25], ["Ag", "8g", 0, 0.5, 0.1235], ["Ba", "2a", 0, 0, 0], ["Se", "4e", 0, 0, 0.1874], ["Se", "4e", 0, 0, 0.4388]]}}, "values": {"formation_energy_eV_per_atom": -0.513, "energy_above_hull_meV_per_atom": 42, "cohesive_energy_eV_per_atom": 3.18, "band_gap_eV": 0.0, "states_at_fermi_level_per_eV_per_atom": 0.01, "unenhanced_sommerfeld_coefficient_mJ_per_K2_per_mol_of_atoms": 0.02, "density_g_per_cm3": 7.14, "volume_Å3_per_atom": 23.27, "magnetic_order": "none", "dimensions_of_bonding": 3, "is_polar": false, "nearest_neighbours_Å": {"Ag–Se": 2.77, "Ba–Se": 3.47}, "neighbours": {"Ag1": "4 Se at 2.77 Å and 6 Ag (4 at 3.01 and 2 at 3.57 Å) [AgSe₄ tetrahedron, angles 100 to 114°]", "Ag2": "4 Se (2 at 2.77 and 2 at 2.78 Å) and 5 Ag (4 at 3.01 and 1 at 3.57 Å) [AgSe₄ tetrahedron, angles 100 to 114°]", "Ba": "8 Se at 3.47 Å [BaSe₈ cube]", "Se1": "8 Ag (4 at 2.77 and 4 at 2.78 Å)", "Se2": "4 Ag at 2.77 Å and 4 Ba at 3.47 Å"}, "lowest_mixture_of_other_formulas": [{"formula": "BaAg8Se5", "space_group": "P2_1/m", "share_of_atoms": 0.849, "formation_energy_eV_per_atom": -0.467, "structure_is_by_analogy": true}, {"formula": "BaAg2Se2", "space_group": "Pnma", "share_of_atoms": 0.151, "formation_energy_eV_per_atom": -1.051, "structure_is_by_analogy": true}], "energy_above_that_mixture_meV_per_atom": 42}, "notes_on_the_results": {"notes": ["The states at the Fermi level are averaged over about 0.1 eV. The mesh of k-points doesn't resolve so few, so they and the Sommerfeld coefficient are only rough.", "Through its 4 Se, Ag1 shares edges with 6 Ag, and corners with 16 Ag (Ag–Se–Ag 100 to 180°). Through its 4 Se, Ag2 shares edges with 5 Ag and 2 Ba, and corners with 10 Ag (Ag–Se–Ag 100 to 180°) and 4 Ba. Through its 8 Se, Ba shares faces with 4 Ba, edges with 8 Ag and 4 Ba, and corners with 16 Ag.", "The relaxed crystal is itself among the listed phases, one from Alexandria.", "No lower state came from starting with parallel spins.", "Any gap is under 0.05 eV, as the valence and conduction bands touch or nearly do."]}, "run_times": {"relaxation_and_ground_state": ["The learned potential PET-MAD, first guess at the structure, which DFT may not use (11 atoms): 11 s on 4 vCPUs (Intel Xeon).", "r²SCAN single point, 5 runs (11 atoms): from 12 s (128 k-points, light settings) to 25 s (400 k-points) on 4 vCPUs (AMD EPYC), summing to 92 s.", "r²SCAN relaxation (11 atoms, 243 k-points, 5 steps): 11 s on 16 vCPUs (AMD EPYC).", "r²SCAN single point with band energies, 2 runs (11 atoms, 243 k-points): 13 s (bands at 106 k-points) and 24 s (bands at 292 k-points) on 16 vCPUs (AMD EPYC).", "r²SCAN single point with band energies (11 atoms, 243 k-points, bands at 13 k-points): 20 s on 4 vCPUs (AMD EPYC).", "Together these used 21 vCPU-minutes."]}}